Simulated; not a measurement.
{"formula": "Sn2MoO6", "space_group": "P4_2/mnm", "property": "infrared spectrum", "method": {"name": "r²SCAN+U (U = 2.7 eV on Mo), from the harmonic vibrations at Γ and the Born charges, with those charges from Berry phases, and with the electronic permittivity in HSE06", "program": "dft", "known_error": "In our tests of r²SCAN on 200 measured infrared and Raman lines of 41 crystals, half of the frequencies were within 1.6% and nine in ten within 7%, soft ones worst, but no intensity was compared with a measurement; none of those tests was on a magnet."}, "notes": ["By symmetry, the optical modes are 4A1g + 2B1g + 4B2g + 6Eg, seen in Raman spectra alone; 4A2u + 8Eu, seen in infrared spectra alone; and A1u + 2A2g + 5B1u + B2u, seen in neither.", "The magnetic order has less symmetry than the atoms, and the modes are averaged over its domains, so any splitting that it causes is left out.", "The lines are at their harmonic, transverse frequencies, and a negative one is imaginary. Stability away from Γ wasn't calculated. Intensities are areas, averaged over directions and for a mole of the formula as it's written. A relative one has the largest as 100, and is null where symmetry forbids the line. Brackets give the direction of the field that is absorbed. Only the main shares of the kinetic energy are given. A line with no motion named may still stretch bonds.", "The values leave out spin–orbit coupling.", "The remaining notes are on the crystal's structure and ground state.", "The gap in r²SCAN+U may be too narrow, but a U on Mo or W can also open a gap in a crystal that is really a metal.", "r²SCAN+U can choose the wrong magnetic order, or give one to a crystal that really has none."], "caution": "Some of these results are doubtful; see the notes after them.", "values": {"infrared_active_lines": 12, "strongest_line_cm-1": null, "as_calculated_for_the_unstable_structure": {"strongest_line_cm-1": 441, "its_intensity_km_per_mol": 2880, "total_intensity_km_per_mol": 8733, "highest_polar_longitudinal_frequency_cm-1": 761, "lines": [{"frequency_cm-1": -230, "symmetry": "Eg", "relative_intensity": null, "raman_active": true, "kinetic_energy": "O 86%", "motion": "stretches Mo–O"}, {"frequency_cm-1": 129, "symmetry": "B1g", "relative_intensity": null, "raman_active": true, "kinetic_energy": "O 100%"}, {"frequency_cm-1": 131, "symmetry": "Eu (⊥ c)", "relative_intensity": 0, "raman_active": false, "kinetic_energy": "Mo 51%, Sn 41%"}, {"frequency_cm-1": 141, "symmetry": "Eg", "relative_intensity": null, "raman_active": true, "kinetic_energy": "Sn 84%, O 16%"}, {"frequency_cm-1": 162, "symmetry": "B1u", "relative_intensity": null, "raman_active": false, "kinetic_energy": "Sn 74%, Mo 20%"}, {"frequency_cm-1": 213, "symmetry": "Eg", "relative_intensity": null, "raman_active": true, "kinetic_energy": "Sn 79%, O 21%"}, {"frequency_cm-1": 226, "symmetry": "Eu (⊥ c)", "relative_intensity": 18, "raman_active": false, "kinetic_energy": "O 47%, Sn 30%, Mo 23%"}, {"frequency_cm-1": 230, "symmetry": "A1u", "relative_intensity": null, "raman_active": false, "kinetic_energy": "O 100%"}, {"frequency_cm-1": 231, "symmetry": "A2g", "relative_intensity": null, "raman_active": false, "kinetic_energy": "O 100%"}, {"frequency_cm-1": 240, "symmetry": "B2g", "relative_intensity": null, "raman_active": true, "kinetic_energy": "Sn 87%"}, {"frequency_cm-1": 258, "symmetry": "B1u", "relative_intensity": null, "raman_active": false, "kinetic_energy": "Mo 64%, O 18%, Sn 18%"}, {"frequency_cm-1": 264, "symmetry": "Eu (⊥ c)", "relative_intensity": 30, "raman_active": false, "kinetic_energy": "O 46%, Mo 45%"}, {"frequency_cm-1": 268, "symmetry": "A1g", "relative_intensity": null, "raman_active": true, "kinetic_energy": "Sn 99%"}, {"frequency_cm-1": 282, "symmetry": "Eg", "relative_intensity": null, "raman_active": true, "kinetic_energy": "O 85%, Sn 15%"}, {"frequency_cm-1": 284, "symmetry": "Eu (⊥ c)", "relative_intensity": 0, "raman_active": false, "kinetic_energy": "O 78%"}, {"frequency_cm-1": 301, "symmetry": "Eu (⊥ c)", "relative_intensity": 23, "raman_active": false, "kinetic_energy": "Sn 49%, Mo 37%"}, {"frequency_cm-1": 302, "symmetry": "A2u (∥ c)", "relative_intensity": 1, "raman_active": false, "kinetic_energy": "Mo 62%, Sn 35%"}, {"frequency_cm-1": 340, "symmetry": "B1g", "relative_intensity": null, "raman_active": true, "kinetic_energy": "O 100%"}, {"frequency_cm-1": 342, "symmetry": "B2u", "relative_intensity": null, "raman_active": false, "kinetic_energy": "O 100%"}, {"frequency_cm-1": 380, "symmetry": "A2g", "relative_intensity": null, "raman_active": false, "kinetic_energy": "O 100%"}, {"frequency_cm-1": 441, "symmetry": "A2u (∥ c)", "relative_intensity": 100, "raman_active": false, "kinetic_energy": "O 77%, Mo 15%", "motion": "stretches Mo–O and Sn–O"}, {"frequency_cm-1": 477, "symmetry": "Eu (⊥ c)", "relative_intensity": 57, "raman_active": false, "kinetic_energy": "O 97%", "motion": "stretches Mo–O and Sn–O"}, {"frequency_cm-1": 486, "symmetry": "Eu (⊥ c)", "relative_intensity": 1, "raman_active": false, "kinetic_energy": "O 95%", "motion": "stretches Mo–O and Sn–O"}, {"frequency_cm-1": 494, "symmetry": "Eg", "relative_intensity": null, "raman_active": true, "kinetic_energy": "O 99%", "motion": "stretches Sn–O"}, {"frequency_cm-1": 521, "symmetry": "B1u", "relative_intensity": null, "raman_active": false, "kinetic_energy": "O 96%", "motion": "stretches Sn–O"}, {"frequency_cm-1": 544, "symmetry": "A2u (∥ c)", "relative_intensity": 2, "raman_active": false, "kinetic_energy": "O 98%", "motion": "stretches Sn–O"}, {"frequency_cm-1": 563, "symmetry": "Eg", "relative_intensity": null, "raman_active": true, "kinetic_energy": "O 94%", "motion": "stretches Sn–O"}, {"frequency_cm-1": 580, "symmetry": "A1g", "relative_intensity": null, "raman_active": true, "kinetic_energy": "O 99%", "motion": "stretches Sn–O"}, {"frequency_cm-1": 616, "symmetry": "B1u", "relative_intensity": null, "raman_active": false, "kinetic_energy": "O 94%", "motion": "stretches Sn–O"}, {"frequency_cm-1": 617, "symmetry": "A1g", "relative_intensity": null, "raman_active": true, "kinetic_energy": "O 100%", "motion": "stretches Sn–O and Mo–O"}, {"frequency_cm-1": 619, "symmetry": "Eu (⊥ c)", "relative_intensity": 69, "raman_active": false, "kinetic_energy": "O 92%", "motion": "stretches Sn–O"}, {"frequency_cm-1": 626, "symmetry": "B2g", "relative_intensity": null, "raman_active": true, "kinetic_energy": "O 93%", "motion": "stretches Mo–O and Sn–O"}, {"frequency_cm-1": 665, "symmetry": "B2g", "relative_intensity": null, "raman_active": true, "kinetic_energy": "O 95%", "motion": "stretches Sn–O"}, {"frequency_cm-1": 669, "symmetry": "B1u", "relative_intensity": null, "raman_active": false, "kinetic_energy": "O 86%", "motion": "stretches Sn–O and Mo–O"}, {"frequency_cm-1": 712, "symmetry": "A2u (∥ c)", "relative_intensity": 0, "raman_active": false, "kinetic_energy": "O 99%", "motion": "stretches Sn–O"}, {"frequency_cm-1": 731, "symmetry": "A1g", "relative_intensity": null, "raman_active": true, "kinetic_energy": "O 100%", "motion": "stretches Sn–O and Mo–O"}, {"frequency_cm-1": 764, "symmetry": "B2g", "relative_intensity": null, "raman_active": true, "kinetic_energy": "O 100%", "motion": "stretches Sn–O"}]}}, "structure": {"cell": {"a": 4.725, "c": 9.626}, "sites": [["Sn", "4e", 0, 0, 0.3329], ["Mo", "2a", 0, 0, 0], ["O", "4f", 0.3011, 0.3011, 0], ["O", "8j", 0.3061, 0.3061, 0.3344]], "relaxed_in": "r²SCAN+U (U = 2.7 eV on Mo)", "starting_structure": "a calculated one from the Alexandria database"}, "ground_state": {"method": "r²SCAN+U", "program": "dft", "energy_above_hull_meV_per_atom": 17, "magnetic_order": "antiferromagnetic"}, "notes_on_the_results": {"notes": ["The field's k-mesh was a little too coarse. So HSE06's response is corrected by half of the change that PBEsol+U shows from that mesh to a converged one, since HSE06's electronic permittivity changed by about that share in our tests. Uncorrected, the mean electronic permittivity is 4.64. In our tests HSE06's electronic permittivity was 5% below the measured one in MnO, and 7 to 25% below PBEsol+U's in four oxides.", "No line or strength counts as a value, since the structure is unstable.", "The Born charges, as means over directions and each element's atoms, are 4.48 for Sn, 5.04 for Mo and −2.33 for O.", "An imaginary frequency means that in r²SCAN+U the crystal would distort along that vibration. Moving the atoms along the vibration at 230i cm⁻¹ would lower the space group to P2_1/c or C2/m, or further, depending on how its components are combined."]}, "run_times": {"this_property": ["r²SCAN+U finite-difference Γ-point phonons with their ground state (36 atoms, 32 k-points, spin-polarised): 48 min on 16 vCPUs (AMD EPYC).", "r²SCAN+U single point with Berry-phase polarisation, 31 runs (36 atoms, 54 k-points, spin-polarised): 1.8 to 11 min each on 16 vCPUs, summing to 2.3 h.", "HSE06 single point (36 atoms, 12 k-points, spin-polarised): 4.8 min on 16 vCPUs (AMD EPYC).", "HSE06 DFPT permittivity and Born charges with their ground state (36 atoms, 12 k-points, spin-polarised): 29 min on 32 vCPUs (AMD EPYC).", "PBEsol+U single point, 2 runs (36 atoms, 24 k-points, spin-polarised): 34 to 53 s each on 4 vCPUs.", "PBEsol+U single point (36 atoms, 90 k-points, spin-polarised): 30 s on 16 vCPUs (AMD EPYC).", "PBEsol+U search for the lowest filling of the orbitals (36 atoms, 12 k-points, spin-polarised, light settings): 2.1 min on 4 vCPUs (AMD EPYC).", "PBEsol+U single point with band energies, 2 runs (36 atoms, 90 k-points, spin-polarised): 41 s (bands at 15 k-points) and 73 s (bands at 59 k-points) on 16 vCPUs (AMD EPYC).", "PBEsol+U DFPT permittivity and Born charges with their ground state (36 atoms, 12 k-points, spin-polarised): 2.6 min on 16 vCPUs (AMD EPYC).", "PBEsol+U DFPT permittivity and Born charges with their ground state (36 atoms, 32 k-points, 160-point k-mesh for the field's response in a reduced basis, spin-polarised): 11 min on 32 vCPUs (AMD EPYC).", "Together these used 74 vCPU-hours."]}}